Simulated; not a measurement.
{"formula": "C10H14N2O8P2Zn2", "space_group": "P2_1/c", "property": "Bader charges", "method": {"name": "r²SCAN+rVV10, with Bader's analysis of the density", "program": "our DFT code", "known_error": "In our tests on over 100 crystals, our DFT code's and VASP's mean charges of an element differed by 0.01 e in the median, and by about 0.3 e at most, in perchlorates, where our DFT code's match a calculation with all the electrons."}, "notes": ["Sites are numbered by element in the order of the structure's list, and are given only where an element's atoms differ by 0.05 e or more.", "A Bader charge is not an oxidation state: in a salt it's usually smaller, and in an alloy it also counts how the atoms share the space.", "Our own script averages the atoms' charges, and gives any maximum of the density on a bond between two like atoms of a non-metal or metalloid to those atoms.", "The remaining notes are on the crystal's structure and ground state.", "The gap in r²SCAN+rVV10 is typically 20 to 30% too narrow, by our tests."], "structure": {"cell": {"a": 11.209, "b": 5.072, "c": 16.4, "beta": 123.74}, "sites": [["N", "4e", 0.1903, 0.2025, 0.2478], ["H", "4e", 0.0542, 0.2454, 0.901], ["H", "4e", 0.0893, 0.5985, 0.7713], ["H", "4e", 0.1579, 0.1409, 0.5385], ["H", "4e", 0.2618, 0.6719, 0.5315], ["H", "4e", 0.2835, 0.0086, 0.7112], ["H", "4e", 0.4763, 0.5721, 0.7405], ["H", "4e", 0.4717, 0.6388, 0.8285], ["Zn", "4e", 0.3275, 0.2209, 0.8915], ["C", "4e", 0.0201, 0.5832, 0.6197], ["C", "4e", 0.0388, 0.0435, 0.0517], ["C", "4e", 0.0979, 0.0002, 0.2161], ["C", "4e", 0.1348, 0.255, 0.0857], ["C", "4e", 0.2077, 0.1713, 0.6832], ["P", "4e", 0.339, 0.6984, 0.9991], ["O", "4e", 0.2677, 0.072, 0.4623], ["O", "4e", 0.3251, 0.6459, 0.4148], ["O", "4e", 0.4587, 0.7199, 0.7705], ["O", "4e", 0.4926, 0.6749, 0.0885]], "relaxed_in": "r²SCAN+rVV10", "starting_structure": "a measured one from the Crystallography Open Database"}, "values": {"mean_charges_e": {"N": -1.36, "H": 0.16, "Zn": 1.36, "C": 0.2, "P": 3.67, "O": -1.45}, "charges_of_unlike_sites_e": {"H1": 0.12, "H2": 0.1, "H3": 0.12, "H4": -0.59, "H5": 0.15, "H6": 0.62, "H7": 0.61, "C1": -0.02, "C2": -0.01, "C3": 0.52, "C4": -0.02, "C5": 0.52, "O1": -1.51, "O2": -1.52, "O3": -1.23, "O4": -1.52}, "mean_basin_volumes_Å3": {"N": 14.1, "H": 5.5, "Zn": 11.0, "C": 10.8, "P": 3.8, "O": 18.1}}, "ground_state": {"method": "r²SCAN+rVV10", "program": "our DFT code", "energy_above_hull_meV_per_atom": 185, "magnetic_order": "none"}, "run_times": {"this_property": ["Our DFT code, r²SCAN+rVV10 single point with Bader charges (76 atoms, 60 k-points): 58 s on 16 vCPUs (Intel Xeon)."]}}